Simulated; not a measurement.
{"formula": "Mn2B", "space_group": "Fddd", "property": "surface energy and work function", "of": {"face": "(0 1 0)", "termination": "Mn, with Mn2B2 at 0.59 Å beneath it as cut"}, "method": {"name": "r²SCAN on a slab", "program": "dft", "known_error": "In our r²SCAN tests on four faces of Fe and Ni, work functions were 0.25 to 1.0 eV too low, and Fe's mean surface energy matched measurement; other magnets' are untested."}, "notes": ["Those differ slightly, which adds to the error of any difference between the runs, and can by itself fail a check.", "The slab was started in the crystal's magnetic order, and no other was tried at the face.", "The surface stress is rough: in our test on one face of a metal, it went from 0.8 to 1.9 N/m with the mesh and the thickness.", "The moments are sizes, for each element's outermost atoms, however deep those lie. Each is within a sphere whose radius is about 0.4 of its atom's shortest bond, so a change in that bond at the face changes the value by that alone.", "The cut breaks 52.9 Mn–Mn (2.45 to 2.69 Å), 26.5 Mn–B (2.19 Å) and 6.6 B–B (2.09 Å) bonds per nm², for the two new faces together.", "The slab is bare and stoichiometric. A learned potential (PET-OMat) chose its cut and starting positions, from which r²SCAN relaxed it. A reconstruction may have been missed, and no other thickness was tried.", "The remaining notes are on the crystal's structure and ground state.", "r²SCAN can give a metal moments that are too large, or that the real one lacks, and can choose the wrong order."], "values": {"surface_energy_J_per_m2": 2.59, "work_function_eV": 3.86, "tensile_surface_stress_averaged_over_directions_N_per_m": -0.3, "outer_atoms_move_out_from_slab_middle_A": {"Mn": 0.05}, "moment_within_spheres_of_topmost_atoms_μB": {"Mn": 3.41}, "their_moment_within_spheres_in_the_crystal_μB": {"Mn": 2.55}}, "structure": {"origin_choice": 2, "cell": {"a": 4.152, "b": 7.274, "c": 14.564}, "sites": [["Mn", "16f", 0.125, 0.2936, 0.125], ["Mn", "16g", 0.125, 0.125, 0.5436], ["B", "16g", 0.125, 0.125, 0.0003]], "relaxed_in": "r²SCAN", "starting_structure": "a calculated one from the Open Quantum Materials Database", "slab": {"atoms": 36, "thickness_A": 10.9, "surface_cell": {"a": 4.15, "b": 7.57, "gamma": 105.9}}}, "ground_state": {"method": "r²SCAN", "program": "dft", "energy_above_hull_meV_per_atom": 37, "magnetic_order": "antiferromagnetic"}, "run_times": {"this_property": ["The learned potential PET-OMat, first guess at the structure, which DFT may not use (12 atoms): 16 s on 4 vCPUs (AMD EPYC).", "The learned potential PET-OMat, screening and relaxations of candidate slabs, 5 runs: from 35 s (at most 127 atoms, 1 face) to 2.4 min (at most 96 atoms, 13 faces) on 16 vCPUs, summing to 5.5 min.", "r²SCAN relaxation in a fixed cell, 2 runs (36 atoms, 45 k-points, spin-polarised, cell with vacuum): 1.9 min (6 steps) and 5.0 min (7 steps) on 16 vCPUs (AMD EPYC).", "r²SCAN single point, 5 runs (spin-polarised): from 81 s (12 atoms, 1,638 k-points) to 4.1 min (24 atoms, 182 k-points, cell with vacuum) on 16 vCPUs (AMD EPYC), summing to 10 min.", "r²SCAN relaxation in a fixed cell, with its SCF unconverged (24 atoms, 81 k-points, spin-polarised, cell with vacuum, 7 steps): 40 min on 16 vCPUs (AMD EPYC).", "r²SCAN relaxation in a fixed cell (24 atoms, 81 k-points, spin-polarised, cell with vacuum, 16 steps): 78 min on 32 vCPUs (AMD EPYC).", "r²SCAN single point (36 atoms, 104 k-points, spin-polarised, cell with vacuum): 17 min on 16 vCPUs (AMD EPYC).", "Together these used 63 vCPU-hours.", "These runs were for 3 cuts of its faces together."]}}